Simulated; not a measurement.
{"formula": "RuRhAl2", "space_group": "P4/mmm", "property": "electric field gradients and quadrupole couplings", "method": {"name": "r²SCAN", "program": "dft", "known_error": "In our tests on 74 crystals, 83 quadrupole couplings of various elements lay typically 10% from the measured ones, and within 25% four times in five, though small ones can be far off."}, "notes": ["The gradients are for atoms at rest. Vzz is the tensor's principal value of largest size. A coupling is the size of eQVzz/h, for the isotope's tabulated quadrupole moment Q (Stone, IAEA, INDC(NDS)-0833, 2021)."], "caution": "Some of these results are doubtful; see the notes after them.", "values": {"sites": {"Ru": {"Vzz_1e21_V_per_m2": 2.4, "asymmetry": 0.0, "isotope": "101Ru", "quadrupole_coupling_size_MHz": 26.6, "highest_NQR_line_MHz": 7.99}, "Rh": {"Vzz_1e21_V_per_m2": -2.61, "asymmetry": 0.0}, "Al": {"Vzz_1e21_V_per_m2": 0.09, "asymmetry": 0.0, "Vzz_axis": "along c", "isotope": "27Al", "quadrupole_coupling_size_MHz": 0.336, "highest_NQR_line_MHz": 0.101}}}, "structure": {"cell": {"a": 2.977, "c": 5.961}, "sites": [["Ru", "1a", 0, 0, 0], ["Rh", "1b", 0, 0, 0.5], ["Al", "2h", 0.5, 0.5, 0.2438]], "relaxed_in": "r²SCAN", "starting_structure": "a calculated one from the Open Quantum Materials Database"}, "ground_state": {"method": "r²SCAN", "program": "dft", "energy_above_hull_meV_per_atom": 17, "magnetic_order": "none"}, "notes_on_the_results": {"notes": ["By Löwdin's projections, Al's p orbital along the axis of Vzz holds 0.71 electrons, and the two across it 0.71 each on average. These counts move charge from anions to cations, so they compare only between sites with like neighbours, and to about 0.03 electron. In our tests an imbalance of under 0.2 electron followed the gradient poorly.", "At Ru and Rh, a coarser mesh of k-points may change the gradient by up to a quarter, or by 0.04 × 10²¹ V/m² where it is small.", "The remaining notes are on the crystal's structure and ground state.", "The crystal lies 17 meV per atom above another structure of this formula, one from the Materials Project in space group Fm-3m."]}, "run_times": {"this_property": ["r²SCAN single point with electric field gradients (4 atoms, 18,772 k-points): 14 s on 16 vCPUs (Intel Xeon).", "r²SCAN single point with electric field gradients (4 atoms, 7,200 k-points): 24 s on 4 vCPUs (Intel Xeon).", "r²SCAN single point (4 atoms, 3,872 k-points): 20 s on 4 vCPUs (Intel Xeon).", "Together these used 6.7 vCPU-minutes."]}}